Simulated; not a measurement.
{"what": "the O 1s and Si 2p XPS lines at a defect", "defect": "one of the stack's own Si–Si bonds", "passivant": "O", "place": "1.6 Å into the Si from interface 1, Si(001) under SiO₂", "stack": "SiO₂ on Si(001) (model 3)", "series": ["XPS lines: the passivants of one bond (at Si89–Si104, one of the stack's own Si–Si bonds) in a stack of SiO₂ on Si(001) (model 3), by the passivant"], "model": "The clean cell has 208 atoms and is 10.9 × 10.9 Å in the plane. It repeats 18 Å of Si and 12 Å of amorphous SiO₂, with no vacuum. In the plane the Si has r²SCAN's lattice constant (a = 5.444 Å). The film is one small, fully bonded network of about 2.2 g/cm³, which stands in for the glass. The channel's atoms with one, two and three bonds to O number 2, 5 and 2 at interface 1, and 2, 5 and 0 at interface 2. The cell is one of 48 networks that were annealed by switching bonds under a model of springs, with six H atoms on chosen sorts of site. The learned potential PET-MAD relaxed the lowest, and r²SCAN chose among eight for a low energy, a clean gap, a small field in the channel and a usual density. The cell was aged until 47 anneals and pushes with PET-MAD proposed nothing that r²SCAN put 0.01 eV lower. r²SCAN then relaxed its atoms and its period. A real interface has many local structures, and this is only one. The disorder of so small a cell leaves a built-in field of about 0.5 V/nm in the film, in HSE06, which shifts its levels with depth.", "method": "XPS binding energies by ΔSCF in VASP 6.6.1, with plane waves to 420 eV and PAW potentials, in the screened hybrid HSE06, the meta-GGA r²SCAN and the GGA PBEsol, each self-consistent. A binding energy is the total energy with one core electron taken from one atom, less the ground state's, with the atoms held. The valence electrons relax about the hole. The hole is spherical and has no spin, and the other core electrons are frozen, so there are no multiplets, spin–orbit splittings, satellites or widths. The structures were relaxed beforehand in our DFT code's HSE06. The runs have the one k-point (¼, ¼, ¼). The electron leaves the cell, and the hole's periodic images are removed by this study's own solution of Komsa and Pasquarello's model, with the layers' calculated optical permittivities. That leaves a lone hole at its nearest interface, with the thick layer on each side going on for ever, and with any layer of under 8.5 Å between them as it is. No layer has free carriers. The defect has the lowest form that a search found near its site, from starts that were built by rule or proposed by learned potentials. It's named as it was built, and its bonds show what it became. Only a few of the added and near atoms have a hole. Most near ones were picked for a bond to an added atom or for the largest change of their potential in our DFT code, so they aren't typical. Each charge has the spin that a search for lower electronic states found in our DFT code, and keeps it with the hole. Of the charges that stayed at the defect, those given are up to three that HSE06 has lowest as the Fermi level crosses the gap of Si, with the one at its top, and the neutral one of a bare O vacancy. None under −4 was tried, and those over +4 only for some impurities and added protons. The defect's own images are removed by that model too, with static permittivities, and its cell is lined up with the clean stack at the far atoms. The PAW files are H, O and Si_GW. VASP's warning from BRMIX comes once, as a charged cell's run starts from neutral atoms' densities, and is harmless there. Where mixing didn't settle, a run went on by direct minimisation, and any error from FEXCP is that first try's.", "known_errors": "Against measurements, this study's HSE06 values (r²SCAN's at metals) were off on average by 0.32 eV (28.4%) in 55 shifts of atoms at interfaces or defects (with the right sign in 50 of the 51 of 0.3 eV or more), 0.33 eV (12.1%) in 16 shifts between layers (with the right sign in 16 of the 16 of 0.3 eV or more) and 0.42 eV (42% of a typical shift of 1 eV) in 38 lines counted from another element's or from a metal's Fermi level. Our marks are 25% with nine right signs in ten for each of the first two groups, and 0.5 eV for the third. By those, the first misses. Without GeO₂'s values, whose miss led us to change Ge's PAW file, the first group was 0.29 eV (26.6%) off, and the first misses. 49 more measured values have no calculated one. A measured peak's assignment to a bonding is itself often inferred, and some were measured on another shell, as Ga's and Ge's 3d. Of the shifts in the first two groups, O's 12 were 0.50 eV (32.1%) off; Si's 36 were 0.20 eV (10.8%) off. As a test of the frozen core, HSE06's shifts between gas molecules were set against all-electron ΔSCF in PySCF: O 1s was, on average over 15 shifts, 0.02 eV (1%) off; Si 2p was, on average over 5 shifts, 0.26 eV (12%) too large. In r²SCAN, a cell of twice the area moved six shifts in three clean stacks by up to 0.04 eV (4% of a shift of 1 eV), and a 4 × 4 mesh of k-points by up to 0.01. A shift between two layers includes this model's interface dipole. Its error can only be judged from the band offsets, which have the functional's own error too. In our DFT code's HSE06 its barrier for holes from Si into amorphous SiO₂, as a mean over its interfaces, is 0.69 eV (15%) under the median of 4 laboratories' measurements. Over this study's defects the size checks average 0.02, 0.03 and 0.07 eV at charges 0, ±1 and ±2 (about 9, 3 and 6% of the initial-state changes), though far-reaching forms have none. At ±3 and ±4, where few have one, the correction for the defect's images averages 0.4 eV (25%). No higher charge has one, so those are the least sure. ", "conventions": "A shift is positive where the binding energy is higher, and counts from a layer's mean line in the clean stack: O 1s from that of the amorphous SiO₂ and Si 2p from that of the Si. A mean line is that of the layer's regular inner atoms, with their mean initial state and the mean screening of up to three of them. A shift's initial-state part is that of the core's Kohn–Sham level in the ground state, and its final-state part is the rest, which comes from how the hole is screened. Each binding energy is calculated as a difference from the same line in a gas, and put on an absolute scale by the measured O 1s at 539.9 eV in H₂O (as given in Huang, J. Chem. Theory Comput., 20, 7990, 2024) and Si 2p at 107.3 eV in SiH₄ (as given in Ozaki, arXiv:1607.05544, 2016). A shift uses no measured value. The valence edge of Si is its bulk's, at the layer's middle in the clean stack, in each functional's own bands, and a crystal's includes spin–orbit coupling. Its distance from this cell's last filled level is our DFT code's, with r²SCAN's for PBEsol. A measurement from the Fermi level is higher by that level's height over the edge. An IAO charge is an atom's charge in our DFT code's intrinsic atomic orbitals, in HSE06, without the hole. Atoms keep their numbers in the clean stack. A depth counts from the plane that divides two layers, which an interface's own atoms can lie on either side of. Both interfaces are Si(001) under SiO₂. Added atoms follow the last. A change is an atom's binding energy with the defect, less its own in the clean stack. Places in Å count from the defect's centre, with z across the layers.", "mean_lines_of_the_clean_stack": [{"line": "Si 2p", "layer": "Si", "inner_atoms": 72, "of_which_a_hole_counts_in_the_mean": 1, "shift_eV": "the zero", "Si 2p binding energy from the valence edge of Si, eV": {"HSE06": 99.15, "r²SCAN": 99.28, "PBEsol": 99.6}, "standard_deviation_of_their_initial_state_shifts_in_PBEsol_eV": 0.08, "slope_of_the_layer's_initial_state_shifts_along_z_in_PBEsol_eV_per_nm": -0.02, "part of the line that is screening by the other layers, in the continuum model, eV": 0.02}, {"line": "Si 2p", "layer": "amorphous SiO₂", "inner_atoms": 17, "of_which_a_hole_counts_in_the_mean": 3, "shift_eV": {"HSE06": 4.18, "r²SCAN": 4.29, "PBEsol": 3.9}, "Si 2p binding energy from the valence edge of Si, eV": {"HSE06": 103.33, "r²SCAN": 103.57, "PBEsol": 103.5}, "standard_deviation_of_their_initial_state_shifts_in_PBEsol_eV": 0.23, "slope_of_the_layer's_initial_state_shifts_along_z_in_PBEsol_eV_per_nm": 0.71, "part of the line that is screening by the other layers, in the continuum model, eV": -0.23}, {"line": "O 1s", "layer": "amorphous SiO₂", "inner_atoms": 27, "of_which_a_hole_counts_in_the_mean": 3, "shift_eV": "the zero", "O 1s binding energy from the valence edge of Si, eV": {"HSE06": 532.31, "r²SCAN": 532.62, "PBEsol": 532.79}, "standard_deviation_of_their_initial_state_shifts_in_PBEsol_eV": 0.16, "slope_of_the_layer's_initial_state_shifts_along_z_in_PBEsol_eV_per_nm": 0.71, "part of the line that is screening by the other layers, in the continuum model, eV": -0.23}], "the_same_atoms_in_the_clean_stack": [{"atom": "Si89", "place": "2.4 Å into the Si from interface 1", "bonds_angstrom": {"O107": 1.638, "Si83": 2.319, "Si104": 2.341, "Si86": 2.341}, "iao_charge": 0.47, "Si 2p shift, eV": {"HSE06": 0.52, "r²SCAN": 0.53, "PBEsol": 0.45}, "parts_of_PBEsol's_shift_eV": {"initial_state": 0.08, "final_state": 0.37}}, {"atom": "Si104", "place": "0.9 Å into the Si from interface 1", "bonds_angstrom": {"O196": 1.639, "O144": 1.647, "Si96": 2.307, "Si89": 2.341}, "iao_charge": 1.03, "Si 2p shift, eV": {"HSE06": 1.67, "r²SCAN": 1.7, "PBEsol": 1.49}, "parts_of_PBEsol's_shift_eV": {"initial_state": 0.8, "final_state": 0.69}}, {"atom": "O144", "place": "0.4 Å into the Si from interface 1", "bonds_angstrom": {"Si101": 1.644, "Si104": 1.647}, "bond_angles_degrees": [143], "iao_charge": -0.89, "O 1s shift, eV": {"HSE06": -1.31, "r²SCAN": -1.3, "PBEsol": -1.3}, "parts_of_PBEsol's_shift_eV": {"initial_state": 0.11, "final_state": -1.41}}], "with_the_defect": [{"charge": "0", "net_spin_moment_mu_B": 0, "Fermi levels at which our DFT code's HSE06 has it lowest of the charges that stayed at the defect, in eV over the valence edge of Si where that layer comes nearest, in a gap of 1.13 eV": [0.0, 1.13], "place": "1.5 Å into the Si from interface 1", "new_bonds_angstrom": {"Si89–O209": 1.65, "Si95–Si96": 2.39, "Si103–Si104": 2.32, "Si104–O209": 1.64}, "broken_bonds_angstrom": {"Si89–Si104": 3.04, "Si95–Si103": 3.67, "Si96–Si104": 3.35}, "atoms_with_a_hole": [{"atom": "O209", "which": "added", "place": "1.7 Å into the Si from interface 1", "bonds_angstrom": {"Si104": 1.641, "Si89": 1.65}, "bond_angles_degrees": [135], "iao_charge": -0.91, "O 1s shift, eV": {"HSE06": -1.19, "r²SCAN": -1.19, "PBEsol": -1.2}, "parts_of_PBEsol's_shift_eV": {"initial_state": 0.06, "final_state": -1.26}}, {"atom": "Si89", "which": "bonded to the added O", "place": "2.5 Å into the Si from interface 1", "bonds_angstrom": {"O107": 1.617, "O209": 1.65, "Si83": 2.31, "Si86": 2.324}, "iao_charge": 1.05, "Si 2p shift, eV": {"HSE06": 1.47, "r²SCAN": 1.51, "PBEsol": 1.32}, "parts_of_PBEsol's_shift_eV": {"initial_state": 0.65, "final_state": 0.67}, "change_eV": {"HSE06": 0.95, "r²SCAN": 0.98, "PBEsol": 0.87}, "parts_of_PBEsol's_change_eV": {"initial_state": 0.57, "final_state": 0.3}}, {"atom": "Si104", "which": "bonded to the added O", "place": "0.3 Å into the Si from interface 1", "bonds_angstrom": {"O196": 1.632, "O144": 1.637, "O209": 1.641, "Si103": 2.316}, "iao_charge": 1.44, "Si 2p shift, eV": {"HSE06": 2.65, "r²SCAN": 2.72, "PBEsol": 2.41}, "parts_of_PBEsol's_shift_eV": {"initial_state": 1.24, "final_state": 1.17}, "change_eV": {"HSE06": 0.98, "r²SCAN": 1.01, "PBEsol": 0.92}, "parts_of_PBEsol's_change_eV": {"initial_state": 0.43, "final_state": 0.49}}, {"atom": "O144", "which": "2.3 Å from the defect's centre", "place": "0.1 Å into the Si from interface 1", "bonds_angstrom": {"Si104": 1.637, "Si101": 1.651}, "bond_angles_degrees": [142], "iao_charge": -0.89, "O 1s shift, eV": {"HSE06": -0.99, "r²SCAN": -0.98, "PBEsol": -1.01}, "parts_of_PBEsol's_shift_eV": {"initial_state": 0.22, "final_state": -1.23}, "change_eV": {"HSE06": 0.31, "r²SCAN": 0.32, "PBEsol": 0.29}, "parts_of_PBEsol's_change_eV": {"initial_state": 0.11, "final_state": 0.18}}], "near_atoms_angstrom": {"O209": [-0.1, -0.34, -0.24], "Si104": [-0.84, -0.36, 1.23], "Si89": [0.94, 0.69, -1.0], "O144": [-1.47, 1.14, 1.42], "O107": [1.8, 1.52, 0.1], "O196": [0.33, -0.77, 2.29], "Si86": [-0.26, 2.22, -2.27], "Si83": [2.48, -0.52, -2.22], "Si101": [-2.54, 2.2, 0.72], "Si103": [-2.38, -2.07, 1.44], "Si96": [-2.31, -2.53, -0.85], "Si97": [1.85, 2.89, 0.95], "Si87": [-3.03, -0.53, -2.0], "Si131": [1.01, -2.15, 2.84], "Si88": [-0.29, -3.28, -1.95], "Si78": [-1.65, 0.79, -3.46], "Si94": [-1.46, 3.59, -0.82], "Si75": [1.04, -1.91, -3.43], "O191": [-0.02, -3.42, 2.88], "O174": [-4.07, 0.2, 2.97], "Si105": [-4.41, -1.21, 2.18]}, "PBEsol's initial-state changes of the near atoms' lines, with no hole, eV": {"Si104 2p": 0.43, "Si89 2p": 0.57, "O144 1s": 0.11, "O107 1s": 0.07, "O196 1s": -0.03, "Si86 2p": -0.05, "Si83 2p": -0.07, "Si101 2p": 0.23, "Si103 2p": -0.42, "Si96 2p": 0.44, "Si97 2p": 0.11, "Si87 2p": 0.17, "Si131 2p": 0.06, "Si88 2p": 0.11, "Si78 2p": 0.11, "Si94 2p": 0.06, "Si75 2p": 0.13, "O191 1s": 0.0, "O174 1s": -0.08, "Si105 2p": -0.06}}], "agreement_of_the_functionals_on_the_changes": {"margin": 0.1, "all methods": {"on_each_atom's_sign": {"agree": 3, "disagree": 0}, "on_each_pair's_order": {"agree": 2, "disagree": 0, "too_close_to_tell": 1}}, "r²SCAN against HSE06": {"on_each_atom's_sign": {"agree": 3, "disagree": 0}, "on_each_pair's_order": {"agree": 2, "disagree": 0, "too_close_to_tell": 1}, "mean_difference": 0.0233, "mean_absolute_difference_as_percent_of_the_mean_size": 3.1, "mean_absolute_difference_in_changes_between_atoms_as_percent_of_their_mean_size": 3.0}, "PBEsol against HSE06": {"on_each_atom's_sign": {"agree": 3, "disagree": 0}, "on_each_pair's_order": {"agree": 2, "disagree": 0, "too_close_to_tell": 1}, "mean_difference": -0.0533, "mean_absolute_difference_as_percent_of_the_mean_size": 7.1, "mean_absolute_difference_in_changes_between_atoms_as_percent_of_their_mean_size": 9.0}}, "median minutes for one hole on 32 CPUs, with each functional starting from the last one's orbitals": {"PBEsol": 2.2, "r²SCAN": 3.1, "HSE06": 10.7}, "run_times": ["single points of the ground state in VASP, in PBEsol, then r²SCAN, then HSE06, 2 runs (208 to 209 atoms): 1,163 to 1,495 s each on 32 vCPUs (AMD EPYC, Intel Xeon).", "single points with a core hole in VASP, in PBEsol, then r²SCAN, then HSE06, 14 runs (208 to 209 atoms): 713 to 1,185 s each on 32 vCPUs (AMD EPYC, Intel Xeon)."]}